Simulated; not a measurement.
{"formula": "LaSb3Te6", "space_group": "P2_1/m", "property": "relaxed structure and formation energy", "method": {"name": "r²SCAN+rVV10", "program": "dft", "known_error": "On layered crystals in our tests, it missed measured formation enthalpies by 0.08 eV per atom and volumes by 1.9% on average. Its competing phases and elements may have used any of our builds. Put on one zero, their energies agreed within 0.13 meV per atom in nine of ten, but about one magnetic run in fifty ended in another state."}, "notes": ["The values with spin–orbit coupling rest on a further run, with no atom moved. All the others leave it out.", "The hull is built from a list of measured and predicted phases of these elements, in the same method. Most of those were relaxed by a learned potential and then loosely by DFT, which in a few left the potential's cell as it was.", "A label such as Sb1 counts that element's sites, in the structure's order.", "The formation energy is relative to double hcp La, rhombohedral Sb and trigonal Te.", "Our list of phases has no other structure of this formula, so none was compared.", "Without spin–orbit coupling, a narrow gap in r²SCAN+rVV10 of a compound of Sb, Te, Hg or Tl can be too wide as well as too narrow.", "With spin–orbit coupling a gap in r²SCAN+rVV10 is usually too narrow, so it needn't be nearer the real one than the gap without."], "caution": "Some of these results are doubtful; see the notes after them.", "values": {"formation_energy_eV_per_atom": -0.545, "energy_above_hull_meV_per_atom": 33, "cohesive_energy_eV_per_atom": 3.31, "band_gap_eV": 0.61, "gap_is_direct": false, "least_direct_gap_eV": 0.69, "density_g_per_cm3": 6.13, "volume_Å3_per_atom": 34.37, "magnetic_order": "none", "formation_energy_with_spin_orbit_eV_per_atom": -0.537, "band_gap_with_spin_orbit_eV": 0.43, "least_direct_gap_with_spin_orbit_eV": 0.57, "dimensions_of_bonding": 2, "is_polar": false, "nearest_neighbours_Å": {"Sb–Te": 2.86, "La–Te": 3.25}, "neighbours": {"La": "8 Te at 3.25 to 3.40 Å", "Sb1 and Sb3": "6 Te at 2.86 to 3.49 Å", "Sb2": "6 Te (3 at 2.87 to 2.90 and 3 at 3.34 to 3.39 Å)", "Te1": "3 Sb (1 at 2.95 and 2 at 2.99 Å)", "Te2": "3 Sb (2 at 2.90 and 1 at 3.49 Å, the nearest two 96° apart) and 1 La at 3.40 Å", "Te3": "4 Sb (2 at 2.94, 1 at 3.26 and 1 at 3.39 Å)", "Te4": "3 Sb (1 at 2.87 and 2 at 3.34 Å) and 2 La at 3.33 Å", "Te5": "3 Sb (1 at 2.86 and 2 at 3.29 Å) and 2 La at 3.38 Å", "Te6": "2 Sb at 3.21 Å and 3 La (2 at 3.25 and 1 at 3.30 Å)"}, "lowest_mixture_of_other_formulas": [{"formula": "Sb2Te3", "space_group": "R-3m", "share_of_atoms": 0.417, "formation_energy_eV_per_atom": -0.128, "structure_is_from": "the Materials Project"}, {"formula": "LaTe2", "space_group": "P4bm", "share_of_atoms": 0.3, "formation_energy_eV_per_atom": -1.642, "structure_is_from": "the Materials Project"}, {"formula": "Sb8Te9", "space_group": "R-3m", "share_of_atoms": 0.283, "formation_energy_eV_per_atom": -0.115}], "energy_above_that_mixture_meV_per_atom": 33}, "structure": {"cell": {"a": 13.04, "b": 4.298, "c": 13.028, "beta": 109.71}, "sites": [["La", "2e", 0.1941, 0.25, 0.0425], ["Sb", "2e", 0.3466, 0.25, 0.4537], ["Sb", "2e", 0.6073, 0.25, 0.1432], ["Sb", "2e", 0.9508, 0.25, 0.6917], ["Te", "2e", 0.1286, 0.25, 0.476], ["Te", "2e", 0.2346, 0.25, 0.798], ["Te", "2e", 0.5659, 0.25, 0.3867], ["Te", "2e", 0.6013, 0.25, 0.9208], ["Te", "2e", 0.756, 0.25, 0.7456], ["Te", "2e", 0.9743, 0.25, 0.1141]], "relaxed_in": "r²SCAN+rVV10", "before_relaxation": {"source": "a guess, made by putting other elements into a known structure and scaling its cell", "space_group": "P2_1/m", "cell": {"a": 13.129, "b": 4.416, "c": 13.209, "beta": 110.18}, "sites": [["La", "2e", 0.1958, 0.25, 0.0423], ["Sb", "2e", 0.3413, 0.25, 0.445], ["Sb", "2e", 0.6029, 0.25, 0.1497], ["Sb", "2e", 0.9604, 0.25, 0.7003], ["Te", "2e", 0.1193, 0.25, 0.4692], ["Te", "2e", 0.2335, 0.25, 0.8026], ["Te", "2e", 0.5672, 0.25, 0.3918], ["Te", "2e", 0.602, 0.25, 0.9233], ["Te", "2e", 0.7575, 0.25, 0.7526], ["Te", "2e", 0.9717, 0.25, 0.105]]}}, "notes_on_the_results": {"notes": ["DFT reaches this structure both by itself and after a learned potential has taken the relaxation's first steps. No distortion of lower symmetry was looked for, except any that an order of spins or orbitals brings, so the crystal may be unstable against one.", "With a gap as narrow as this crystal's, r²SCAN+rVV10 can put the wrong valley lowest, as it does in Ge.", "Through its 8 Te, La shares faces with 2 La and 1 Sb, edges with 2 La and 6 Sb, and corners with 6 Sb. Through its 6 Te, Sb1 shares edges with 1 La and 6 Sb, and corners with 2 La and 3 Sb (Sb–Te–Sb 121 to 133°). Through its 6 Te, Sb2 shares edges with 3 La and 4 Sb, and corners with 2 La and 5 Sb (Sb–Te–Sb 121 to 133°). Through its 6 Te, Sb3 shares a face with 1 La, edges with 2 La and 4 Sb, and corners with 2 La and 2 Sb (Sb–Te–Sb 132°).", "The strongest bonds, judged by their lengths, form layers, and the shortest contact between those is Sb–Te at 3.34 Å.", "No moments survive from a start with parallel spins.", "The band gap is indirect, from the zone-boundary point k = (0, 0, 0.5) to a point near k = (0.5, 0, −0.23). At their nearest, the two edges' k-points lie 0.25 Å⁻¹ apart. The least direct gap lies at a point near k = (0, 0, 0.44). Here k is in the reciprocal axes of the conventional cell.", "Its band edges weren't searched for again with spin–orbit coupling, so its gap with that may be too wide."]}, "run_times": {"relaxation_and_ground_state": ["The learned potential PET-MAD, first guess at the structure, which DFT may not use (20 atoms): 13 s on 4 vCPUs (AMD EPYC).", "r²SCAN+rVV10 single point, 4 runs (20 atoms): from 15 s (16 k-points, spin-polarised) to 27 s (96 k-points) on 16 vCPUs (AMD EPYC), summing to 89 s.", "r²SCAN+rVV10 single point (20 atoms, 18 k-points): 24 s on 4 vCPUs (AMD EPYC).", "r²SCAN+rVV10 relaxation, 4 runs (20 atoms): from 17 s (18 k-points, 5 steps) to 51 s (36 k-points, 11 steps) on 16 vCPUs (AMD EPYC), summing to 1.8 min.", "r²SCAN+rVV10 single point with band energies, 4 runs (20 atoms, 40 k-points): from 21 s (bands at 26 k-points) to 43 s (bands at 86 k-points) on 16 vCPUs (AMD EPYC), summing to 1.9 min.", "r²SCAN+rVV10+SOC single point with band energies (20 atoms, 18 k-points, bands at 15 k-points): 41 s on 16 vCPUs (AMD EPYC).", "Together these used 95 vCPU-minutes."]}}